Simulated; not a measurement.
{"formula": "LaYO2(O2)", "space_group": "Cm", "property": "electric field gradients and quadrupole couplings", "method": {"name": "r²SCAN", "program": "dft", "known_error": "In our tests on 74 crystals, 83 quadrupole couplings of various elements lay typically 10% from the measured ones, and within 25% four times in five, though small ones can be far off."}, "notes": ["The gradients are for atoms at rest. Vzz is the tensor's principal value of largest size. A coupling is the size of eQVzz/h, for the isotope's tabulated quadrupole moment Q (Stone, IAEA, INDC(NDS)-0833, 2021). A site's number counts its element's sites in the structure's order.", "The remaining notes are on the crystal's structure and ground state.", "The gap in r²SCAN is typically 20 to 30% too narrow, by our tests."], "caution": "Some of these results are doubtful; see the notes after them.", "structure": {"cell": {"a": 6.66, "b": 3.981, "c": 6.462, "beta": 98.01}, "sites": [["La", "2a", 0, 0, 0], ["Y", "2a", 0.398, 0, 0.4614], ["O", "2a", 0.0522, 0, 0.387], ["O", "2a", 0.3546, 0, 0.1062], ["O", "2a", 0.624, 0, 0.7869], ["O", "2a", 0.7826, 0, 0.6462]], "relaxed_in": "r²SCAN", "starting_structure": "a calculated one from the Alexandria database"}, "values": {"sites": {"La": {"Vzz_1e21_V_per_m2": 4.36, "asymmetry": 0.51, "Vzz_axis": "at 58° to its shortest bond (to O)", "isotope": "139La", "quadrupole_coupling_size_MHz": 21.7, "highest_NQR_line_MHz": 4.53}, "Y": {"Vzz_1e21_V_per_m2": 2.68, "asymmetry": 0.05}, "O1": {"Vzz_1e21_V_per_m2": -0.84, "asymmetry": 0.69, "isotope": "17O", "quadrupole_coupling_size_MHz": 0.523, "highest_NQR_line_MHz": 0.146}, "O2": {"Vzz_1e21_V_per_m2": -0.49, "asymmetry": 0.86, "isotope": "17O", "quadrupole_coupling_size_MHz": 0.301, "highest_NQR_line_MHz": 0.081}, "O3": {"Vzz_1e21_V_per_m2": 28.2, "asymmetry": 0.14, "isotope": "17O", "quadrupole_coupling_size_MHz": 17.5, "highest_NQR_line_MHz": 5.22}, "O4": {"Vzz_1e21_V_per_m2": 30.1, "asymmetry": 0.03, "isotope": "17O", "quadrupole_coupling_size_MHz": 18.6, "highest_NQR_line_MHz": 5.59}}}, "ground_state": {"method": "r²SCAN", "program": "dft", "energy_above_hull_meV_per_atom": 28, "magnetic_order": "none"}, "notes_on_the_results": {"notes": ["Where the asymmetry is near 1, Vzz's sign and axis say little."]}, "run_times": {"this_property": ["r²SCAN single point with electric field gradients (6 atoms, 500 k-points): 8 s on 4 vCPUs (AMD EPYC)."]}}